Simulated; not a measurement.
{"formula": "BaCu2Ga2", "space_group": "C2/c", "property": "optical response and colour of a metal", "method": {"name": "r²SCAN", "program": "dft", "known_error": "In our tests on 21 metals, its reflectance near 633 nm missed the measured one by 4 percentage points in the median, but by 19 to 28 in copper, TiN and AuAl₂, and in an earlier test by 38 in VN."}, "notes": ["The spectrum is that of independent particles, without local fields or spin–orbit coupling. The free electrons' damping isn't calculated, but taken as 0.1 eV. The transitions between bands are smeared by 0.1 eV, and their lifetimes, which would smooth peaks and dips, are left out.", "A reflectance is a flat surface's at normal incidence, and the colour is that of its mirror reflection in daylight. They and ε are means over polarisations. The film is free-standing and has that mean ε, and the sunlight is AM1.5G. The sphere is far smaller than the wavelength, and a value for a range is a mean over photon energy.", "r²SCAN puts the filled d bands of Cu too high, so any transitions from them begin too low, in a true metal by some tenths of an eV.", "The lowest plasmon is taken as the first energy at which ε₁ rises through zero with an ε₂ under 2, or under 5 if that zero is sharp. The strongest peak of energy loss can lie far higher. Over 8 eV ε₁ often grazes zero, so the plasmon can be many eV wide, and another zero could have counted. Its energy hasn't been tested against measurement."], "structure": {"cell": {"a": 10.694, "b": 7.079, "c": 7.756, "beta": 132.47}, "sites": [["Ba", "4e", 0, 0.1089, 0.25], ["Cu", "8f", 0.1851, 0.3252, 0.0687], ["Ga", "8f", 0.1145, 0.4278, 0.7071]], "relaxed_in": "r²SCAN", "starting_structure": "a calculated one from the Alexandria database"}, "values": {"unscreened_plasma_energy_of_free_electrons_eV": 2.96, "least_unscreened_plasma_energy_over_polarisations_eV": 2.6, "polarisation_of_plasmon_and_onset": "in the direction in which the crystal conducts best", "lowest_plasmon_eV": 11.07, "interband_onset_eV": null, "reflectance_percent": {"450 nm": 48, "550 nm": 53, "633 nm": 53, "650 nm": 54}, "permittivity_at_633_nm": {"ε1": -2.3, "ε2": 17}, "interband_ε2": {"0.5 eV": 59, "0.75 eV": 37, "1 eV": 28, "1.25 eV": 27, "1.5 eV": 23, "2 eV": 17, "3 eV": 11, "5 eV": 5.6}, "plasmonic_quality_−ε1/ε2_at_633_nm": 0.13, "colour_CIELAB": {"L*": 78, "a*": -1, "b*": 5, "C*": 5}, "sunlight_absorbed_by_an_opaque_piece_percent": 44, "daylight_through_a_10_nm_film_percent": 30, "width_of_hyperbolic_range_eV": 0.0, "absorption_of_a_small_sphere_in_water_um2_per_um3": {"400 to 700 nm": 20, "700 to 1350 nm": 5.9}, "mean_interband_ε2_from_800_to_2500_nm": 33}, "ground_state": {"method": "r²SCAN", "program": "dft", "energy_above_hull_meV_per_atom": 36, "magnetic_order": "none"}, "notes_on_the_results": {"notes": ["The free electrons' plasma energy is 2.96 eV (3.3 at 59° from c, 2.9 at 17° from a and 2.6 along b). The plasmon is given for light polarised in the direction in which the crystal conducts best. With the transitions between bands, the lowest plasmon lies at 11.07 eV, where that polarisation's ε₁ rises through zero and ε₂, with the free electrons' part, is 0.67.", "For light polarised in the direction in which the crystal conducts best, the ε₂ of the transitions between bands is already over 1 at 0.3 eV, the lowest energy that is looked at, so no onset is given. A clear window, in which it stays under 1 just above the plasmon, is looked for only where the plasmon lies under 5 eV.", "At 633 nm, by axis, ε is −6.4 + 20i nearly perpendicular to the ab plane, −3.1 + 16i at 8° from a and 2.7 + 15i along b. Depending on the polarisation, the reflectance runs from 46 to 60%, a contrast of 15 points by the unrounded values.", "The absorption of a small sphere of it in water has no strong, clear peak between 0.5 and 5 eV, but rises to 93 μm² per μm³ by 5 eV. The sphere's plasmon needs ε₁ near −3.5 and a small ε₂.", "From 1.55 eV to 2.91 eV, ε₁ is negative for one polarisation and positive for another, and that is the widest of several such stretches. But to count as hyperbolic it has to be larger in size than ε₂ in both, and no such range is 0.05 eV wide. Within that stretch it comes nearest at 2.04 eV, where ε is −7.0 + 20i at 16° from c and 2.9 + 15i along b."]}, "run_times": {"this_property": ["r²SCAN single point with independent-particle optics (10 atoms, 256 k-points, 147 bands, k·p interpolation between the k-points): 2.9 min on 4 vCPUs (AMD EPYC)."]}}